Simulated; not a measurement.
{"formula": "C28H14Cl2N4", "space_group": "P-1", "property": "effective masses", "method": {"name": "r²SCAN+rVV10 without spin–orbit coupling or phonons, as the bare bands' conductivity masses, averaged over each edge's carriers at 300 K", "program": "The DFT code and BoltzTraP2 26.3.1", "known_error": "We have no test on crystals of molecules, whose masses depend strongly on the functional, and whose real carriers often hop as small polarons."}, "notes": ["A carrier's mass is the harmonic mean over directions.", "The distance to the next band is the least at one k-point, among the states within 0.1 eV of the edge.", "Values are capped at 50 mₑ. A heavier mass is only rough, and the interpolation's noise can make it far too light.", "Coordinates of k are in the reciprocal axes of the conventional cell."], "caution": "Some of these results are doubtful; see the notes after them.", "values": {"electron_mass_mₑ": 1.1, "electron_masses_by_direction_mₑ": {"along a": 0.38, "at 3° from b": 4.6, "normal to the ab plane": "over 50"}, "electron_density_of_states_mass_mₑ": 3.0, "effective_density_of_conduction_states_at_300_K_per_cm3": 1.3e+20, "conduction_bottom_at": "Γ", "distance_to_the_next_conduction_band_eV": 1.39, "hole_mass_mₑ": 0.72, "hole_masses_by_direction_mₑ": {"at 7° from a": 0.3, "at 19° from c": 1.2, "normal to the ac plane": "over 50"}, "hole_density_of_states_mass_mₑ": 2.0, "effective_density_of_valence_states_at_300_K_per_cm3": 7e+19, "valence_top_at": "near k = (0, 0.24, 0.49)", "distance_to_the_next_valence_band_eV": 1.43}, "structure": {"cell": {"a": 7.16, "b": 7.974, "c": 9.803, "alpha": 67.23, "beta": 78.04, "gamma": 86.92}, "sites": [["C", "2i", 0.0051, 0.2426, 0.242], ["C", "2i", 0.0263, 0.9514, 0.8719], ["C", "2i", 0.0678, 0.1709, 0.9816], ["C", "2i", 0.0944, 0.1252, 0.8593], ["C", "2i", 0.2347, 0.756, 0.3973], ["C", "2i", 0.2826, 0.7306, 0.2616], ["C", "2i", 0.2924, 0.9131, 0.4062], ["C", "2i", 0.3694, 0.6878, 0.9711], ["C", "2i", 0.3885, 0.8625, 0.1311], ["C", "2i", 0.4057, 0.0467, 0.2797], ["C", "2i", 0.4176, 0.6658, 0.8338], ["C", "2i", 0.434, 0.8399, 0.988], ["C", "2i", 0.4536, 0.0231, 0.1398], ["C", "2i", 0.47, 0.2049, 0.2897], ["H", "2i", 0.118, 0.3023, 0.9704], ["H", "2i", 0.1478, 0.6539, 0.4953], ["H", "2i", 0.2321, 0.6069, 0.2583], ["H", "2i", 0.2522, 0.9369, 0.5099], ["H", "2i", 0.2808, 0.5836, 0.0659], ["H", "2i", 0.3666, 0.5458, 0.8245], ["H", "2i", 0.4293, 0.2218, 0.3965], ["N", "2i", 0.0505, 0.3788, 0.2468], ["N", "2i", 0.0526, 0.9141, 0.749], ["Cl", "2i", 0.2145, 0.2716, 0.6866]], "relaxed_in": "r²SCAN+rVV10", "starting_structure": "a measured one from the Crystallography Open Database"}, "ground_state": {"method": "r²SCAN+rVV10", "program": "dft", "energy_above_hull_meV_per_atom": 317, "magnetic_order": "none"}, "notes_on_the_results": {"notes": ["The conduction band comes within 0.02 eV of its bottom at the zone-boundary point k = (0, 0, 0.5) too.", "Electrons, whose edge lies at Γ: 0.38 mₑ along a, 4.64 at 3° from b and 170 normal to the ab plane, with a harmonic mean of 1.06. Their band comes within 0.02 eV of that edge at the zone-boundary point k = (0, 0, 0.5), where the gap counts as direct. Their density-of-states mass, with all bands and valleys, is 3.03 mₑ. At the edge's own wavevector, the next band lies 1.67 eV higher. Among the states within 0.1 eV of the edge, that vertical distance falls to about 1.39 eV.", "The valence band comes within 0.02 eV of its top at the zone-boundary point k = (0, 0, 0.5) too.", "Holes, whose edge lies at a point near k = (0, 0.24, 0.49): 0.30 mₑ at 7° from a, 1.18 at 19° from c and 160 normal to the ac plane, with a harmonic mean of 0.72. Their band comes within 0.02 eV of that edge at the zone-boundary point k = (0, 0, 0.5), where the gap counts as direct. Their density-of-states mass, with all bands and valleys, is 1.99 mₑ. At the edge's own wavevector, the next band lies 1.58 eV lower. Among the states within 0.1 eV of the edge, that vertical distance falls to about 1.43 eV.", "The gap of these bands, 0.20 eV, is well under HSE06's with spin–orbit coupling, 0.38, so their edges may be other states than the real ones, or have other shapes.", "The remaining notes are on the crystal's structure and ground state.", "Its volume ends 6% smaller than in the measured structure from which it began. The calculation leaves out thermal and zero-point expansion.", "In r²SCAN+rVV10, a gap as narrow as this crystal's is often half the real one, or less."]}, "run_times": {"this_property": ["r²SCAN+rVV10 single point with band energies, 7 runs (48 atoms, 48 k-points): from 11 s (bands at 2 k-points) to 41 s (bands at 320 k-points) on 16 vCPUs, summing to 2.5 min.", "BoltzTraP2, band interpolation and Boltzmann transport (48 atoms, 2 bands, 527 irreducible k-points): 23 s on 4 vCPUs (AMD EPYC).", "Together these used 42 vCPU-minutes."]}}